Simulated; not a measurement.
{"formula": "LiBaNpTe3", "space_group": "Cmcm", "property": "Mössbauer parameters", "of": {"nucleus": "237Np"}, "method": {"name": "r²SCAN+rVV10", "program": "dft", "known_error": "In our tests its isomer shifts missed 6 measured ones by 6 mm/s on average, of a range of 92."}, "notes": ["The parameters are for atoms at rest. They are calculated with harder PAW data than usual. Velocities are for the γ ray of 59.54 keV. The coupling is eQVzz, for the ground level's tabulated quadrupole moment Q of +3886 mb (Stone, IAEA, INDC(NDS)-0833, 2021).", "The isomer shift is against NpAl₂, from the density at the nucleus by a straight line that is fitted to the measured shifts of 6 sites. So few sites, of which only one is in a metal, make the known error itself unsure. The one of Np(VI) was missed by 16 mm/s when it was left out of the fit. We haven't compared this nucleus's calculated couplings with measured ones.", "Spin–orbit coupling is left out, which can move the gradients at and beside Np and Te. In our tests it moved some heavy elements' by next to nothing, and Bi's in Bi₂Se₃ by over half.", "The gradients are those of the magnetic state, whose order, uneven filling of the orbitals or slight distortion can give a site a gradient or an asymmetry that the structure's symmetry forbids.", "The remaining notes are on the crystal's structure and ground state.", "A partly filled 5f shell has several states in r²SCAN, and a calculation can end in one that is up to 0.1 eV per atom above the lowest, with another gap and another ranking of the magnetic orders.", "The ground state's moments on neptunium are the spins alone, without the orbital moments that spin–orbit coupling brings. The real moments on neptunium, and their order, may be quite different, or they may vanish.", "The ground state's band edges weren't searched for again with spin–orbit coupling, so its gap with that may be too wide. The ground state's two gaps alone don't show whether spin–orbit coupling has inverted the bands.", "With moments on an open 5f shell, the gap in r²SCAN+rVV10 was typically one to two thirds of HSE06's in our tests, both without spin–orbit coupling, which may narrow them.", "With spin–orbit coupling a gap in r²SCAN+rVV10 is usually too narrow, unless the bands are inverted, so it needn't be nearer the real one than the gap without.", "r²SCAN+rVV10 can choose the wrong magnetic order, or give one to a crystal that really has none."], "values": {"sites": {"Np": {"isomer_shift_mm_per_s": 24, "quadrupole_coupling_mm_per_s": null}}}, "structure": {"cell": {"a": 4.589, "b": 14.887, "c": 11.702}, "sites": [["Li", "4c", 0, 0.4728, 0.25], ["Ba", "4c", 0, 0.7496, 0.25], ["Np", "4a", 0, 0, 0], ["Te", "4c", 0, 0.0748, 0.25], ["Te", "8f", 0, 0.3612, 0.0624]], "relaxed_in": "r²SCAN+rVV10", "starting_structure": "a calculated one from the Open Quantum Materials Database"}, "ground_state": {"method": "r²SCAN+rVV10", "program": "dft", "energy_above_hull_meV_per_atom": 0, "magnetic_order": "antiferromagnetic"}, "notes_on_the_results": {"notes": ["At Np the calculation gives a quadrupole coupling eQVzz of +6.46 mm/s, from Vzz = +3.30 at 49° to its shortest bond (to Te) and η = 0.26, with Vzz in 10²¹ V/m².", "No quadrupole coupling is given as a value, since the f shell may be partly filled, and this calculation can't be relied on for which of its orbitals are filled.", "No hyperfine field is given, since at Np it usually comes mostly from the 5f electrons' orbital moment, which needs spin–orbit coupling."]}, "run_times": {"this_property": ["r²SCAN+rVV10 single point with electric field gradients (24 atoms, 48 k-points, spin-polarised, 800 eV cutoff): 14 min on 16 vCPUs (Intel Xeon)."]}}